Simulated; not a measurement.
{"formula": "Sc4GeTe2Se", "space_group": "P2/m", "property": "orbital make-up of the electronic states", "method": {"name": "r²SCAN, with Löwdin's projections of the states", "program": "our DFT code", "known_error": "In our tests on 61 crystals, our DFT code and VASP agreed within 0.05 eV on a centre and 1 point on a share nine times in ten, but another choice of orbitals often changes a share by 10 to 60% of itself, and typically moves a centre by 0.1 eV, or by 0.3 for an early metal's d and 0.7 for a metal's p."}, "notes": ["Our DFT code projects the states on free atoms' orbitals, made orthogonal by Löwdin's method, and our own script averages over energy, so counts and shares are approximate.", "A shell's centre is the mean energy of the middle 80% of its filled states, over all its element's atoms, and its marks are the means around their 10% and 90% points. Its count includes its share of the bonds, so a formally empty shell has one too.", "Energies are from the Fermi level, and states are counted down to −17 eV. A shell may have gaps between its marks, so its centre is a mean and needn't be a level. Weight in a distant band can pull a mark far out, and the centre too.", "Densities of states are of both spins, and are converged to about 5%, except beside narrow peaks and in dips. Those at the Fermi level are averaged over about 0.1 eV, so beside a steep edge they take in its tail.", "The rest of the states lies in shells that aren't named, such as most elements' outer s, or in no orbital, as between the atoms. Most metals' empty p shells aren't projected on, so their neighbours' counts and shares take in part of that weight.", "The d shell of Sc is wide enough to take in part of the neighbours' states, so its weight in the filled states and at the Fermi level can be too high.", "These states are calculated without spin–orbit coupling, which would split Se 4p and Te 5p."], "values": {"filled_shells": {"Sc 3d": {"electrons_per_atom": 1.9, "centre_eV": -2.78, "lower_mark_eV": -7.3, "upper_mark_eV": -0.3}, "Ge 4s": {"electrons_per_atom": 1.4, "centre_eV": -8.87, "lower_mark_eV": -9.2, "upper_mark_eV": -7.4}, "Ge 4p": {"electrons_per_atom": 3.5, "centre_eV": -2.33, "lower_mark_eV": -4.5, "upper_mark_eV": -1.6}, "Te 5s": {"electrons_per_atom": 1.7, "centre_eV": -12.46, "lower_mark_eV": -13.0, "upper_mark_eV": -11.5}, "Te 5p": {"electrons_per_atom": 4.7, "centre_eV": -4.06, "lower_mark_eV": -5.6, "upper_mark_eV": -2.5}, "Se 4p": {"electrons_per_atom": 4.8, "centre_eV": -5.08, "lower_mark_eV": -6.0, "upper_mark_eV": -3.7}}, "states_at_the_fermi_level_per_eV_per_atom": 0.44, "mean_states_per_eV_per_atom_in_ranges_from_the_fermi_level": {"−1.5 to 0 eV": 0.22, "−0.3 to 0 eV": 0.43, "0 to 0.3 eV": 0.49, "0 to 1.5 eV": 1.03}, "shares_at_the_fermi_level_percent": {"Sc 3d": 87, "Te 5p": 4, "Ge 4p": 2, "Se 4p": 1, "the rest": 6}, "states_at_the_fermi_level_per_eV_per_atom_of_its_element": {"Sc 3d": 0.77, "Ge 4s": 0.004, "Ge 4p": 0.07, "Te 5s": 0.003, "Te 5p": 0.072, "Se 4p": 0.039}}, "structure": {"cell": {"a": 6.93, "b": 3.997, "c": 7.057, "beta": 109.07}, "sites": [["Sc", "2m", 0.2521, 0, 0.7837], ["Sc", "2n", 0.2303, 0.5, 0.2165], ["Ge", "1a", 0, 0, 0], ["Te", "1f", 0, 0.5, 0.5], ["Te", "1g", 0.5, 0, 0.5], ["Se", "1e", 0.5, 0.5, 0]], "relaxed_in": "r²SCAN", "starting_structure": "a calculated one from the Alexandria database"}, "ground_state": {"method": "r²SCAN", "program": "our DFT code", "energy_above_hull_meV_per_atom": 6, "magnetic_order": "none"}, "notes_on_the_results": {"notes": ["Within 1.5 eV of the Fermi level the density of states, per eV and atom and averaged over about 0.1 eV, is highest (2.37) at the upper end of that range. Within 1.5 eV of the Fermi level it is lowest (0.073) at −1.00 eV."]}, "run_times": {"this_property": ["Our DFT code, r²SCAN single point with density of states (8 atoms, 324 k-points, 1,700-point k-mesh for the density of states): 29 s on 16 vCPUs (AMD EPYC)."]}}